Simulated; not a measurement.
{"formula": "NaInCl2F2", "space_group": "P2/c", "property": "orbital make-up of the electronic states", "method": {"name": "r²SCAN, with Löwdin's projections of the states", "program": "our DFT code", "known_error": "In our tests on 61 crystals, our DFT code and VASP agreed within 0.05 eV on a centre and 1 point on a share nine times in ten, but another choice of orbitals often changes a share by 10 to 60% of itself, and typically moves a centre by 0.1 eV, or by 0.3 for an early metal's d and 0.7 for a metal's p."}, "notes": ["Our DFT code projects the states on free atoms' orbitals, made orthogonal by Löwdin's method, and our own script averages over energy, so counts and shares are approximate.", "A shell's centre is the mean energy of the middle 80% of its filled states, over all its element's atoms, and its marks are the means around their 10% and 90% points. Its count includes its share of the bonds, so a formally empty shell has one too.", "What a shell has below the lowest energy that is counted, as in the 2s bands of N, O and F, is left out, so its count can be short.", "Energies are from the valence-band top, and states are counted down to −12 eV, or −17 for In 5s. A shell may have gaps between its marks, so its centre is a mean and needn't be a level. Weight in a distant band can pull a mark far out, and the centre too.", "The shares of the highest filled and the lowest empty state are means over any states that are degenerate with them. Those within 0.3 eV can differ, since a flatter band nearby can outweigh that state.", "The rest of the states lies in shells that aren't named, such as most elements' outer s, or in no orbital, as between the atoms. At the lowest empty state it is so large that the named shells are a poor description. Most metals' empty p shells aren't projected on, so their neighbours' counts and shares take in part of that weight.", "These states are calculated without spin–orbit coupling, which would split In 5p.", "The remaining notes are on the crystal's structure and ground state.", "The gap of a halide in r²SCAN is typically 25 to 35% too narrow, by our tests."], "values": {"filled_shells": {"In 5s": {"electrons_per_atom": 0.7, "centre_eV": -5.11, "lower_mark_eV": -11.8, "upper_mark_eV": -3.8}, "In 5p": {"electrons_per_atom": 0.7, "centre_eV": -2.8, "lower_mark_eV": -3.3, "upper_mark_eV": -1.5}, "Cl 3p": {"electrons_per_atom": 5.4, "centre_eV": -1.39, "lower_mark_eV": -3.4, "upper_mark_eV": -0.3}, "F 2p": {"electrons_per_atom": 5.7, "centre_eV": -2.18, "lower_mark_eV": -3.6, "upper_mark_eV": -1.3}}, "shares_within_0.3_eV_of_the_valence_band_top_percent": {"Cl 3p": 96, "F 2p": 3, "the rest": 1}, "shares_within_0.3_eV_of_the_conduction_band_bottom_percent": {"In 5s": 45, "Cl 3p": 13, "F 2p": 5, "the rest": 36}, "shares_of_the_highest_filled_state_percent": {"Cl 3p": 98, "F 2p": 1}, "shares_of_the_lowest_empty_state_percent": {"In 5s": 42, "Cl 3p": 11, "F 2p": 4, "the rest": 42}}, "structure": {"cell": {"a": 5.834, "b": 6.506, "c": 6.379, "beta": 106.89}, "sites": [["Na", "2e", 0, 0.0521, 0.25], ["In", "2f", 0.5, 0.6656, 0.25], ["Cl", "4g", 0.257, 0.3688, 0.0172], ["F", "4g", 0.25, 0.1251, 0.586]], "relaxed_in": "r²SCAN", "starting_structure": "a calculated one, made by putting other elements into a structure from the Materials Project or the Crystallography Open Database and relaxing it with the learned potential PET-OMat"}, "ground_state": {"method": "r²SCAN", "program": "our DFT code", "energy_above_hull_meV_per_atom": 43, "magnetic_order": "none"}, "run_times": {"this_property": ["Our DFT code, r²SCAN single point with density of states (12 atoms, 80 k-points, 810-point k-mesh for the density of states): 16 s on 16 vCPUs (Intel Xeon)."]}}